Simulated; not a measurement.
{"formula": "Ba3ZrSn2O9", "space_group": "P-3m1", "property": "surface energy and band edges", "of": {"face": "(0 1 -1 1)", "terminations": ["ZrSn2O6, with Ba3O3 at 2.08 Å beneath it as cut", "Ba3O3, with ZrSn2O6 at 2.08 Å beneath it as cut"]}, "method": {"name": "r²SCAN on a slab, with HSE06 for the band edges that are marked so", "program": "dft", "known_error": "In our tests on ten faces, ionisation energies were on average 0.4 eV off in HSE06 and 0.8 in r²SCAN, and up to 1.1 and 1.7 too low (MgO), and seven faces' affinities 0.3 and 0.4 eV off on average, and up to 0.9 and 1.2; the surface energy is untested."}, "notes": ["The band edges are the crystal's own, and leave out the face's states in the gap, which either side may hold.", "The cut breaks 23.2 Ba–O (2.92 to 2.96 Å), 3.9 Sn–O (2.06 to 2.07 Å) and 1.9 Zr–O (2.09 Å) bonds per nm², for the two new faces together.", "The slab's two sides differ, so its energy and stress are their means, and any pair of numbers is in the order of the terminations.", "The slab is bare and stoichiometric. A learned potential (PET-OMat) chose its cut and starting positions, from which r²SCAN relaxed it, with its middle held. A reconstruction may have been missed.", "The values leave out spin–orbit coupling.", "The remaining notes are on the crystal's structure and ground state.", "The gap in r²SCAN is typically 20 to 30% too narrow, by our tests."], "values": {"mean_surface_energy_J_per_m2": 1.2, "ionisation_energy_eV": [6.0, 4.05], "electron_affinity_eV": [2.48, 0.53], "ionisation_energy_hse06_eV": [6.64, 4.77], "electron_affinity_hse06_eV": [2.16, 0.29], "filled_surface_states_above_valence_top_eV": 0.49, "empty_surface_states_below_conduction_bottom_eV": 1.23, "mean_tensile_surface_stress_averaged_over_directions_N_per_m": 2.2, "outer_atoms_move_out_from_slab_middle_A": [{"Sn": -0.07, "O": -0.02, "Zr": -0.06}, {"Ba": -0.14, "O": -0.01}]}, "structure": {"cell": {"a": 5.875, "c": 7.197}, "sites": [["Ba", "1a", 0, 0, 0], ["Ba", "2d", "1/3", "2/3", 0.3302], ["Zr", "1b", 0, 0, 0.5], ["Sn", "2d", "1/3", "2/3", 0.8339], ["O", "3e", 0.5, 0, 0], ["O", "6i", 0.1677, 0.8323, 0.6683]], "relaxed_in": "r²SCAN", "starting_structure": "a calculated one from the Alexandria database", "slab": {"atoms": 75, "thickness_A": 20.8, "surface_cell": {"a": 5.87, "b": 9.29, "gamma": 108.4}}}, "ground_state": {"method": "r²SCAN", "program": "dft", "energy_above_hull_meV_per_atom": 0, "magnetic_order": "none"}, "run_times": {"this_property": ["The learned potential PET-OMat, first guess at the structure, which DFT may not use (15 atoms): 7 s on 4 vCPUs (Intel Xeon).", "The learned potential PET-OMat, screening and relaxations of candidate slabs, 3 runs (at most 128 atoms): from 1.7 min (1 face) to 6.1 min (13 faces) on 16 vCPUs, summing to 9.6 min.", "r²SCAN single point, 8 runs (cell with vacuum): from 17 s (45 atoms, 9 k-points) to 59 s (90 atoms, 8 k-points) on 16 vCPUs (AMD EPYC), summing to 4.6 min.", "r²SCAN single point, 5 runs: from 15 s (15 atoms, 60 k-points) to 39 s (60 atoms, 3 k-points, cell with vacuum) on 4 vCPUs (AMD EPYC), summing to 2.1 min.", "r²SCAN relaxation in a fixed cell, 6 runs (cell with vacuum): from 30 s (45 atoms, 9 k-points, 6 steps) to 85 s (90 atoms, 6 k-points, 7 steps) on 16 vCPUs (AMD EPYC), summing to 4.3 min.", "r²SCAN single point with band energies, 3 runs (cell with vacuum): from 79 s (60 atoms, 12 k-points, bands at 22 k-points) to 2.4 min (90 atoms, 8 k-points, bands at 18 k-points) on 16 vCPUs (AMD EPYC), summing to 5.4 min.", "r²SCAN single point with band energies (15 atoms, 36 k-points, bands at 1 k-point): 7 s on 4 vCPUs (AMD EPYC).", "HSE06 single point with band energies (15 atoms, 36 k-points, bands at 1 k-point): 16 s on 16 vCPUs (AMD EPYC).", "HSE06 single point, 3 runs (cell with vacuum): from 58 s (45 atoms, 6 k-points) to 82 s (60 atoms, 3 k-points) on 16 vCPUs (AMD EPYC), summing to 3.5 min.", "Together these used 7.6 vCPU-hours.", "These runs were for 3 cuts of its faces together."]}}